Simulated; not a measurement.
{"title": "Electromigration: the electrons' wind on Y as it jumps into a vacancy of YSi", "method": "Plane-wave PAW DFT, at 570 eV with a Fermi–Dirac smearing of 0.1 eV and no spin–orbit coupling, in a cell of 128 sites at the cold lattice. r²SCAN relaxed this named jump's ends, from shaken starts, and its path, by a nudged elastic band of five images that also tried three routes to the side, and searched its start and top for lower electronic states. Other routes through the crystal weren't searched here. On a spline through that band, and with no further relaxation, 13 images (half of them by symmetry) gave self-consistent Hamiltonians on 3×3×3 k-points, which the program projected on s, p and d orbitals on 2×2×2. The highest energy is that of a parabola through the top three. The wind is from our own script, and not from that program. It sets each Hamiltonian into the infinite crystal, solves for the scattered waves at the Fermi level (broadened by 0.06 eV) to all orders, fills them as a current would with one relaxation time for all, and sums their work on the atom and its yielding neighbours. Between images it interpolates the Hamiltonians by a cubic, and takes more points of that wherever the force peaks. PBEsol, RPBE and LAK take the same path, scaled to each one's own volume of the crystal, and start from the same spin state. This is a jump in the bulk, whereas atoms in a thin line mostly move along its boundaries and faces. LAK's energies aren't given.", "our tests": "From cells of 64 sites to ones of 108 or 125, r²SCAN's K changed by 1 to 11% for the own atoms of Al, Cu and Mo, by 9 µΩ·cm (over half of a value near zero) for Rh's, and by 40% for Ni in NiAl. From about 100 sites to twice as many, it changed by 7% for that jump and by 4% for one of Al in CuAl2. Twice as many images changed it by 2% or less for Mn in Cu and Nb in Al3Nb, by 3 and 12 µΩ·cm (17% and nearly all, of values near zero) for Ir in IrAl and Rh in RhSi, and by 6 to 48% for Co in Cu, Rh, Ir, W and Co2Si, whose electronic state seems to switch on the way. A band of 11 images changed it by at most 5% in five crooked jumps, and twice the broadening raised Mo's by 11%. On unrelaxed jumps in PBEsol, a rough second route through the program's own linear response gave the force at the top within about 15% in Cu and Al and 35% in Mo. The single relaxation time is untested, and matters most where electrons and holes nearly cancel.", "lab check": "This method missed its lab check. Against 14 firmly measured effective charges times resistivities, nearly all in noble or simple metals, the main method had the wrong sign in 1 (sodium, whose cold cell distorted), and erred by a factor of 1.7 on average, with a wrong sign counted as tenfold. Against 14 less certain ones it had the wrong sign in 4, and the factor was 3.3. In transition metals its sign was wrong in 3 of 4. Most measurements include the direct force, and laboratories differ severalfold. We found none for Ru, Mo, Rh, Ir, W or a compound.", "host": {"formula": "YSi", "structure": "CrB type", "space group": "Cmcm (63)", "a, b and c in r²SCAN, Å": [4.283, 10.565, 3.842]}, "jump": {"sites": "from the Y site to another", "length, Å": 3.54, "in units of a, b and c": [0.0, 0.28, -0.5], "its path, in r²SCAN": "With its copies this jump leads only along chains. By itself it then carries matter only that way, so K along the jump needn't be that of the drift."}, "result": {"about": "K is the current's work over the whole jump, divided by the jump's length, the charge e and the current density. It's negative where the atom is pushed along the electrons' flow, towards the anode, and K over the metal's resistivity is the wind's part of this jump's effective charge Z*. The field's direct force isn't in it. An element's measured Z* combines all the jumps that carry it through the crystal, and a solute's also has the flow of vacancies around it.", "the wind's coefficient K, in µΩ·cm, for a current along the jump": {"r²SCAN": -98, "PBEsol": -108, "RPBE": -109, "LAK": -100}, "K with the Fermi level 0.05 eV lower and higher, in r²SCAN": [-90, -105], "direction": "As calculated, with the current along the jump, the wind pushes it along the electrons' flow in each method, and their range is 11% of their mean. K's real sign may be the opposite, since this method often had the wrong sign against the few, uncertain measurements in transition metals.", "K for other currents, over the jump's length in their direction, in r²SCAN": {"along b": -219, "along c": 191}, "the size of its mean force at 10 MA/cm², in r²SCAN, eV/µm": 0.098, "the highest energy over the start, with no current, eV": {"r²SCAN": 2.67, "PBEsol": 2.71, "RPBE": 2.51}, "rates": {"about": "The common logarithm of (kT/h) exp(−E/kT), per second, for this jump once the vacancy is there, with the highest energy as E. The prefactor is assumed, so it may be a power of ten or two off. In our tests, larger cells changed such barriers by up to 7%, or by up to about 2.5 powers of ten at 105 °C.", "105 °C": {"r²SCAN": -22.7, "PBEsol": -23.2, "RPBE": -20.6}, "400 °C": {"r²SCAN": -6.8, "PBEsol": -7.1, "RPBE": -5.6}}}, "along the path, in r²SCAN": {"the atom's progress along the jump at each image, Å": [0.07, 0.33, 0.59, 0.85, 1.13, 1.44, 1.77, 2.1, 2.41, 2.69, 2.95, 3.21, 3.47], "energy at each image, eV": [0.0, 0.2, 0.68, 1.3, 1.94, 2.47, 2.67, 2.47, 1.94, 1.3, 0.68, 0.2, 0.0], "K in each stretch between images, µΩ·cm": [112, -57, -186, -205, -144, -113, -113, -144, -205, -185, -57, 112], "its nearest atoms in r²SCAN, Å": {"at the start": ["2 Si at 2.94", "2 Si at 2.97", "1 Si at 3.04", "2 Si at 3.05", "1 Y at 3.50"], "at the top": ["2 Si at 2.73", "2 Si at 2.79"]}, "the whole defect's resistivity, µΩ·cm per at.%": {"by our script, with Ziman's formula, along the jump": {"at the start": 46.5, "at the middle image": 76.3}, "at the start, as a mean over directions": {"by that formula": 58.2, "by the program's own solver, in r²SCAN": 56.5}}}, "series": ["The electrons' wind on the host atoms in conductors for wiring"], "structures, in r²SCAN": {"crystal": {"primitive vectors, Å": [[0.0, 0.0, -3.8424], [-4.2829, 0.0, 0.0], [-2.1414, 5.2823, 0.0]], "atoms, Å": ["Y -2.1414 3.7982 -2.8818", "Y -4.2829 1.4841 -0.9606", "Si -2.1414 0.797 -2.8818", "Si -4.2829 4.4853 -0.9606"], "supercell, in primitive vectors": [[4, 0, 0], [-2, -1, -2], [-2, 3, -2]]}, "the jump's two sites, Å": [[-2.1414, 3.7982, -2.8818], [-2.1414, 6.7663, -4.8031]], "the atom and its nearest at the start, from its first site": ["Y 0.001 0.062 -0.032", "Si -2.165 0.696 -1.922", "Si 2.167 0.697 -1.922", "Si 2.155 0.688 1.912", "Si -2.154 0.688 1.912", "Si 2.121 2.246 -0.022", "Si -2.122 2.246 -0.022", "Si -0.001 -2.985 -0.001", "Y -0.001 2.962 1.925", "Y 2.143 -2.299 -1.922", "Y -2.145 -2.3 -1.922", "Y 2.145 -2.307 1.915", "Y -2.147 -2.308 1.916", "Y 0.001 0.062 -3.811", "Y 0.001 -0.006 3.844", "Y 4.296 -0.009 -0.004", "Y -4.296 -0.009 -0.004", "Si 2.121 2.245 -3.822", "Si -2.122 2.246 -3.822", "Si -0.001 -2.985 -3.843"], "the atom and its nearest at the top, from its first site": ["Y 0.149 1.483 -0.961", "Si 2.361 2.522 0.246", "Si 2.363 0.448 -2.166", "Si -2.293 0.613 -1.993", "Si -2.294 2.354 0.072", "Y -0.009 -0.048 -3.95", "Y -0.01 3.016 2.029", "Si 2.121 2.202 -3.824", "Si 2.123 0.765 1.903", "Si -2.125 0.738 1.895", "Si -2.126 2.231 -3.816", "Y 2.121 -2.338 -1.917", "Y 2.122 5.308 -0.004", "Y 4.284 0.043 -0.001", "Y 4.283 2.925 -1.921", "Y -2.114 5.262 -0.017", "Y -2.115 -2.295 -1.904", "Si 0 -3.081 0.003", "Si 0.001 6.05 -1.924", "Y -4.338 2.96 -1.929", "Y -4.337 0.007 0.008"]}, "run_times": ["r²SCAN relaxation of the perfect crystal (4 atoms): 26 s on 8 vCPUs (AMD EPYC).", "r²SCAN relaxations and nudged elastic band in the DFT code (127 atoms): 7,965 s on 16 vCPUs (Intel Xeon).", "r²SCAN single points along a jump, with their models in local orbitals, in the DFT code (127 atoms): 4,679 s on 32 vCPUs (AMD EPYC 9755).", "PBEsol stresses of the perfect crystal, for its volume, in the DFT code (4 atoms): 21 s on 8 vCPUs (AMD EPYC).", "PBEsol single points along a jump, with their models in local orbitals, in the DFT code (127 atoms): 1,564 s on 32 vCPUs (AMD EPYC).", "RPBE stresses of the perfect crystal, for its volume, in the DFT code (4 atoms): 39 s on 8 vCPUs (AMD EPYC).", "RPBE single points along a jump, with their models in local orbitals, in the DFT code (127 atoms): 1,828 s on 32 vCPUs (AMD EPYC).", "LAK stresses of the perfect crystal, for its volume, in the DFT code (4 atoms): 49 s on 8 vCPUs (AMD EPYC).", "LAK single points along a jump, with their models in local orbitals, in the DFT code (127 atoms): 2,239 s on 32 vCPUs (AMD EPYC).", "r²SCAN residual resistivity in the DFT code (127 atoms): 232 s on 16 vCPUs (Intel Xeon 6975P-C)."]}